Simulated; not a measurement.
{"formula": "Ba2RhPtGe", "space_group": "P4/nmm", "property": "relaxed structure and formation energy", "method": {"name": "r²SCAN", "program": "our DFT code", "known_error": "On alloys and other crystals with few anions or none in our tests, it missed measured formation enthalpies by 0.05 eV per atom and volumes by 1.5% on average. Its competing phases and elements may have used any of our builds. Put on one zero, their energies agreed within 0.13 meV per atom in nine of ten, but about one magnetic run in fifty ended in another state."}, "notes": ["A learned potential took the relaxation's first steps, and DFT finished it. No distortion of lower symmetry was looked for, except any that an order of spins or orbitals brings, so the crystal may be unstable against one.", "The values with spin–orbit coupling rest on a further run, with no atom moved. All the others leave it out. In our tests on six compounds, our DFT code and VASP differed by 0.01 eV per atom on average in the coupling's effect on the formation energy.", "The hull is built from a list of measured and predicted phases of these elements, in the same method. Most of those were relaxed by a learned potential and then loosely by DFT, which in a few left the potential's cell as it was.", "In our tests the cohesive energies of 22 transition metals missed by 0.4 eV per atom on average, and a compound carries its elements' errors in proportion.", "The states at the Fermi level are averaged over about 0.1 eV.", "A label such as Ba1 counts that element's sites, in the structure's order.", "The formation energy is relative to bcc Ba, fcc Rh, fcc Pt and diamond Ge.", "Our list of phases has no other structure of this formula, so none was compared."], "structure": {"origin_choice": 2, "cell": {"a": 4.353, "c": 15.237}, "sites": [["Ba", "2c", 0.25, 0.25, 0.1787], ["Ba", "2c", 0.25, 0.25, 0.5961], ["Rh", "2a", 0.75, 0.25, 0], ["Pt", "2c", 0.25, 0.25, 0.3825], ["Ge", "2c", 0.25, 0.25, 0.9201]], "relaxed_in": "r²SCAN", "before_relaxation": {"source": "a calculated one from the Alexandria database", "space_group": "P4/nmm", "origin_choice": 2, "cell": {"a": 4.397, "c": 15.356}, "sites": [["Ba", "2c", 0.25, 0.25, 0.178], ["Ba", "2c", 0.25, 0.25, 0.5955], ["Rh", "2a", 0.75, 0.25, 0], ["Pt", "2c", 0.25, 0.25, 0.3815], ["Ge", "2c", 0.25, 0.25, 0.9192]]}}, "values": {"formation_energy_eV_per_atom": -0.789, "energy_above_hull_meV_per_atom": 30, "cohesive_energy_eV_per_atom": 4.6, "band_gap_eV": 0.0, "states_at_fermi_level_per_eV_per_atom": 0.36, "unenhanced_sommerfeld_coefficient_mJ_per_K2_per_mol_of_atoms": 0.84, "density_g_per_cm3": 7.42, "volume_Å3_per_atom": 28.87, "magnetic_order": "none", "formation_energy_with_spin_orbit_eV_per_atom": -0.754, "band_gap_with_spin_orbit_eV": 0.0, "states_at_fermi_level_with_spin_orbit_per_eV_per_atom": 0.37, "dimensions_of_bonding": 3, "is_polar": false, "nearest_neighbours_Å": {"Rh–Ge": 2.49, "Ba–Pt": 3.09}, "neighbours": {"Ba1": "1 Pt at 3.11 Å and 4 Ge at 3.43 Å [1 more Ge at 3.94 Å]", "Ba2": "5 Pt (4 at 3.09 and 1 at 3.25 Å) [square pyramid]", "Rh": "4 Ge at 2.49 Å and 4 Rh at 3.08 Å", "Pt": "6 Ba (4 at 3.09, 1 at 3.11 and 1 at 3.25 Å) [octahedron, angles 84 to 96°]", "Ge": "4 Rh at 2.49 Å and 4 Ba at 3.43 Å [1 more Ba at 3.94 Å]"}, "shortest_distances_of_other_pairs_Å": {"Ba–Rh": 3.49, "Ge–Ge": 3.92}, "lowest_mixture_of_other_formulas": [{"formula": "BaRhGe", "space_group": "P4/nmm", "share_of_atoms": 0.6, "formation_energy_eV_per_atom": -0.769, "structure_is_from": "OQMD"}, {"formula": "BaPt", "space_group": "P6_3/mmc", "share_of_atoms": 0.4, "formation_energy_eV_per_atom": -0.893, "structure_is_from": "the Materials Project"}], "energy_above_that_mixture_meV_per_atom": 30}, "notes_on_the_results": {"notes": ["No lower state came from starting with parallel or opposed spins."]}, "run_times": {"relaxation_and_ground_state": ["The learned potential PET-MAD, first guess at the structure, which DFT may not use (10 atoms): 14 s on 4 vCPUs (AMD EPYC).", "Our DFT code, r²SCAN single point, 7 runs (10 atoms): from 11 s (128 k-points, light settings) to 26 s (128 k-points, spin-polarised, light settings) on 4 vCPUs (AMD EPYC), summing to 2.2 min.", "Our DFT code, r²SCAN single point, 3 runs (20 atoms, 64 k-points, spin-polarised, light settings): 15 to 24 s each on 16 vCPUs (AMD EPYC), summing to 56 s.", "Our DFT code, r²SCAN relaxation (10 atoms, 144 k-points, 5 steps): 10 s on 16 vCPUs (AMD EPYC).", "Our DFT code, r²SCAN single point with band energies (10 atoms, 243 k-points, bands at 102 k-points): 13 s on 16 vCPUs (AMD EPYC).", "Our DFT code, r²SCAN single point with density of states (10 atoms, 98 k-points, 784-point k-mesh for the density of states): 15 s on 16 vCPUs (AMD EPYC).", "Our DFT code, r²SCAN+SOC single point with density of states (10 atoms, 98 k-points, 784-point k-mesh for the density of states): 38 s on 16 vCPUs (AMD EPYC).", "Together these used 45 vCPU-minutes."]}}